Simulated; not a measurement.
{"material": "amorphous SiO₂/largely crystalline HfO₂ with an oxide layer of 75% Na and 25% Tb", "family": "dipole layers between amorphous silica and largely crystalline hafnia", "design": {"dopant": "Na", "codopant": "Tb", "share": 25}, "added_cations_1e14_per_cm2": {"Na": 5.44, "Tb": 1.81}, "method": "Learned potentials made this structure. NEP89 quenched the two films, and PET-MAD relaxed them, and then, with every mass set to 25 u, melted the middle of the stack at 5000 K, held it at 3200 K for 4.5 ps, cooled it to 1400 K in 9 ps and then to 100 K, and relaxed it. r²SCAN in our DFT code at 500 eV (PAW, Γ point, dipole correction) then relaxed it for up to 12 steps, towards 0.12 eV/Å. Atoms tagged 0 stayed where the potentials put them, and those tagged 2 moved as one body. The undoped stacks' and crystalline oxides' values were calculated beforehand in our DFT code, with the same PAW files. A threshold shift is the vacuum step of a blank, which is the same stack with a layer of HfO₂, less this stack's. The learned potential is poor for open 4f shells, so it melted Y in place of Tb, and only the DFT relaxation tells the two apart. There Tb is trivalent, with its 4f electrons held in the core, so their levels are left out of the gap.", "check_against_measurements": "This method missed its check: for six elements, differences between mean shifts were 0.32 V off, where 0.25 was allowed and predicting no change gives 0.44. That supports a large change's direction, and not its size. The other quantities are unchecked. No measured shift was compared for Na. No measured shift was compared for Tb.", "limits": "There is no silicon channel, gate metal or fixed charge, and the layer was put at the interface by hand. The potentials have no explicit long-range electrostatics. PET-MAD's energies favour large dipoles more than r²SCAN's do, so it probably exaggerates differences between layers. The slab's free faces can set its gap. The melt's height is fixed by an assumed volume for each oxide, which the added thickness mostly repeats.", "note": "This is one small glass. Its step scatters from glass to glass by 0.6 to 1.2 V, depending on the layer, so only the mean of many is a prediction. A state's shares are as our DFT code divides it among the atoms, and another division would give other shares.", "caution": "Some of these results are doubtful; see the notes after them.", "zero_of_the_shifts": "The blank only adds HfO₂ to HfO₂, which should shift nothing, yet its vacuum step lies 0.26 ± 0.05 V from that of the stack with no layer, for an unknown cause. So the zero of these shifts is unsure by about that much, and those from the blank were mostly more negative than the measured ones.", "threshold_shift_of_all_cells_V": {"mean": -1.317, "standard_error": 0.083, "cells": 126, "mean_from_the_stack_with_no_layer": -1.059}, "r2SCAN": {"vacuum_step_hafnia_less_silica_eV": -1.222, "slab_gap_eV": 3.839, "highest_filled_state_shares": {"O": 0.94, "Si": 0.04, "Hf": 0.0, "Na": 0.02, "Tb": 0.0}, "lowest_empty_state_shares": {"O": 0.4, "Si": 0.0, "Hf": 0.6, "Na": 0.0, "Tb": 0.0}, "threshold_shift_V": -0.6, "largest_force_left_eV_per_angstrom": 0.119, "dopants": {"Na": {"effective_coordination_number": 3.87, "oxygen_bond_angstrom": 2.37, "share_of_its_oxygens_on_Si": 0.6, "share_of_its_oxygens_on_Hf": 0.55}, "Tb": {"effective_coordination_number": 5.54, "oxygen_bond_angstrom": 2.302, "share_of_its_oxygens_on_Si": 0.3, "share_of_its_oxygens_on_Hf": 0.7}}, "Si_O_Si_bridges": 43, "oxygens_on_one_Si": 10, "O_O_bonds": 0}, "structure_from_the_learned_potentials": {"cell_angstrom": [10.5, 10.5, 28.0], "elements": "O O Si O O O O O O Si Si Si Si O O Si O Si O O O Si Si O O Si O O Si O O O O Si O Si Si O O Si O O O O O O O O Si O O O Si O O O O Si Si Si Si O Si Si O O O O O Si O O Hf O O Hf O Hf Hf O O O Hf Hf O O Hf O Hf O Hf O O O Hf O Hf O O O O O Hf O O O O O O O O O O O O O O O O Hf O O Hf Hf O O O Hf O O Hf Hf O O O Hf O O Hf Hf O Hf Hf Hf O Na O O O Na Tb Tb Na Na Na Na O O", "tags": "11001001010010001110111011101010100111100110100101100101011000010011101021212121212121112222221211111221222211121111211111121122221122221221212211111111111111", "positions_angstrom": [[6.492, 6.952, 15.678], [4.404, 8.383, 9.77], [0.344, 5.976, 6.082], [9.718, 9.804, 5.271], [3.599, 4.229, 10.087], [4.152, 6.838, 7.769], [7.251, 0.693, 5.155], [9.253, 4.238, 10.826], [0.529, 8.757, 7.39], [6.901, 10.069, 11.245], [0.458, 9.596, 8.762], [3.5, 6.407, 6.342], [5.939, 5.41, 12.227], [6.832, 5.11, 6.632], [0.654, 3.058, 7.814], [5.507, 4.121, 6.501], [6.901, 10.264, 9.649], [9.504, 8.523, 11.034], [7.911, 5.62, 9.04], [6.113, 8.684, 7.775], [2.935, 2.07, 8.672], [4.17, 3.062, 9.218], [8.488, 5.628, 10.563], [4.323, 5.068, 5.885], [0.348, 8.7, 11.956], [1.793, 9.392, 11.433], [5.638, 5.333, 13.813], [5.189, 3.599, 8.009], [1.315, 2.049, 8.861], [5.562, 2.706, 5.629], [7.368, 5.96, 11.697], [8.28, 10.356, 7.358], [10.193, 2.474, 12.623], [6.818, 10.139, 8.042], [4.544, 0.043, 5.239], [5.689, 2.261, 11.728], [4.25, 1.388, 14.512], [5.654, 9.185, 11.826], [9.62, 9.24, 9.593], [5.759, 1.071, 5.792], [3.595, 9.379, 7.389], [4.878, 6.539, 11.651], [4.956, 2.023, 10.31], [9.48, 6.137, 7.012], [0.302, 3.133, 15.519], [8.721, 3.647, 7.362], [3.735, 7.748, 5.38], [1.671, 9.188, 9.795], [0.486, 8.895, 5.755], [0.859, 2.581, 10.314], [9.473, 6.918, 10.794], [1.92, 6.02, 6.56], [4.563, 8.34, 8.193], [1.13, 4.662, 11.914], [1.916, 9.595, 5.311], [6.078, 3.842, 11.755], [0.292, 7.362, 5.186], [4.529, 8.104, 11.348], [0.106, 3.518, 11.47], [8.717, 0.44, 5.887], [3.476, 9.358, 5.761], [0.119, 4.393, 5.604], [10.071, 3.192, 6.598], [5.186, 6.145, 15.179], [9.642, 1.796, 5.885], [0.574, 0.648, 8.386], [3.01, 8.367, 11.904], [1.903, 0.368, 11.958], [4.915, 2.068, 13.141], [8.234, 5.179, 7.499], [8.231, 9.252, 11.735], [5.866, 0.78, 7.388], [6.618, 5.936, 21.318], [8.408, 8.544, 16.908], [4.87, 7.05, 21.027], [7.125, 7.067, 17.549], [6.617, 4.564, 22.79], [4.727, 4.993, 18.369], [1.371, 3.273, 22.418], [0.012, 8.577, 18.452], [3.12, 4.564, 22.789], [5.951, 0.472, 18.962], [8.37, 8.523, 22.414], [1.345, 4.083, 18.824], [1.372, 9.778, 20.832], [9.555, 0.508, 15.025], [4.695, 1.659, 17.981], [6.015, 3.238, 18.324], [3.118, 5.936, 21.316], [3.119, 9.814, 22.79], [10.12, 0.69, 21.314], [10.119, 4.566, 22.791], [3.12, 2.123, 22.845], [6.62, 7.373, 22.843], [1.462, 10.154, 18.673], [1.371, 4.528, 20.834], [10.016, 4.885, 16.137], [8.408, 3.334, 16.541], [5.016, 7.105, 18.0], [4.953, 1.794, 15.952], [3.151, 0.723, 19.158], [8.368, 4.528, 20.835], [8.37, 3.272, 22.418], [10.148, 6.518, 15.069], [10.12, 2.125, 22.842], [3.119, 7.372, 22.841], [4.87, 1.801, 21.028], [10.12, 7.376, 22.842], [2.936, 5.727, 19.188], [2.798, 8.51, 19.092], [6.888, 8.539, 18.951], [8.368, 9.778, 20.83], [3.271, 3.33, 18.224], [10.193, 0.483, 19.284], [8.258, 0.703, 17.521], [1.831, 8.009, 16.676], [8.369, 7.052, 21.027], [4.294, 9.811, 17.077], [6.675, 5.546, 19.07], [9.802, 1.677, 16.664], [8.596, 5.623, 17.481], [6.888, 1.109, 11.864], [8.001, 3.933, 18.441], [6.619, 0.687, 21.318], [4.0, 7.195, 14.81], [0.971, 0.47, 16.938], [10.119, 9.816, 22.784], [1.371, 8.523, 22.414], [4.869, 9.774, 20.833], [1.371, 1.804, 21.027], [8.628, 9.661, 18.647], [1.477, 7.089, 18.442], [4.87, 4.526, 20.832], [6.62, 2.123, 22.844], [6.62, 9.814, 22.789], [4.87, 8.52, 22.416], [10.107, 3.184, 18.429], [8.369, 1.804, 21.026], [3.119, 0.687, 21.318], [3.268, 8.922, 15.444], [1.369, 7.053, 21.026], [4.818, 9.003, 18.831], [10.118, 5.938, 21.318], [4.87, 3.272, 22.416], [2.768, 2.007, 14.454], [2.734, 3.794, 15.809], [4.384, 10.282, 14.412], [1.262, 5.247, 17.149], [4.7, 5.06, 16.322], [0.759, 6.509, 13.073], [10.409, 8.683, 15.776], [0.924, 1.061, 13.846], [2.225, 5.817, 10.186], [6.674, 10.25, 15.962], [2.818, 3.026, 11.906], [8.271, 2.071, 13.628], [0.084, 5.799, 19.268], [1.576, 9.436, 14.515]]}, "structure_after_r2SCAN": {"cell_angstrom": [10.5, 10.5, 28.0], "elements": "O O Si O O O O O O Si Si Si Si O O Si O Si O O O Si Si O O Si O O Si O O O O Si O Si Si O O Si O O O O O O O O Si O O O Si O O O O Si Si Si Si O Si Si O O O O O Si O O Hf O O Hf O Hf Hf O O O Hf Hf O O Hf O Hf O Hf O O O Hf O Hf O O O O O Hf O O O O O O O O O O O O O O O O Hf O O Hf Hf O O O Hf O O Hf Hf O O O Hf O O Hf Hf O Hf Hf Hf O Na O O O Na Tb Tb Na Na Na Na O O", "tags": "11001001010010001110111011101010100111100110100101100101011000010011101021212121212121112222221211111221222211121111211111121122221122221221212211111111111111", "positions_angstrom": [[6.25, 6.986, 15.36], [4.373, 8.462, 9.752], [0.344, 5.976, 6.082], [9.718, 9.804, 5.271], [3.649, 4.125, 10.141], [4.152, 6.838, 7.769], [7.251, 0.693, 5.155], [9.274, 4.278, 10.712], [0.529, 8.757, 7.39], [6.913, 10.045, 11.236], [0.458, 9.596, 8.762], [3.5, 6.407, 6.342], [5.883, 5.362, 12.047], [6.832, 5.11, 6.632], [0.654, 3.058, 7.814], [5.507, 4.121, 6.501], [6.924, 10.237, 9.645], [9.506, 8.528, 11.011], [7.877, 5.654, 9.013], [6.113, 8.684, 7.775], [2.936, 2.056, 8.622], [4.188, 3.002, 9.19], [8.476, 5.65, 10.524], [4.323, 5.068, 5.885], [0.348, 8.708, 11.92], [1.786, 9.42, 11.407], [5.468, 5.237, 13.6], [5.189, 3.599, 8.009], [1.322, 2.043, 8.845], [5.562, 2.706, 5.629], [7.336, 5.951, 11.642], [8.28, 10.356, 7.358], [10.069, 2.479, 12.494], [6.818, 10.139, 8.042], [4.544, 0.043, 5.239], [5.704, 2.233, 11.597], [4.155, 1.409, 14.298], [5.676, 9.144, 11.808], [9.61, 9.252, 9.575], [5.759, 1.071, 5.792], [3.595, 9.379, 7.389], [4.85, 6.528, 11.477], [5.012, 1.916, 10.18], [9.48, 6.137, 7.012], [0.128, 3.114, 15.282], [8.721, 3.647, 7.362], [3.735, 7.748, 5.38], [1.668, 9.173, 9.776], [0.486, 8.895, 5.755], [0.883, 2.603, 10.284], [9.456, 6.932, 10.767], [1.92, 6.02, 6.56], [4.563, 8.34, 8.193], [1.12, 4.643, 11.903], [1.916, 9.595, 5.311], [6.135, 3.802, 11.579], [0.292, 7.362, 5.186], [4.516, 8.115, 11.307], [0.081, 3.535, 11.403], [8.717, 0.44, 5.887], [3.476, 9.358, 5.761], [0.119, 4.393, 5.604], [10.071, 3.192, 6.598], [4.971, 6.122, 14.893], [9.642, 1.796, 5.885], [0.574, 0.648, 8.386], [3.012, 8.401, 11.89], [1.881, 0.42, 11.861], [4.853, 2.094, 12.961], [8.234, 5.179, 7.499], [8.244, 9.245, 11.742], [5.866, 0.78, 7.388], [6.403, 5.99, 20.979], [8.175, 8.576, 16.58], [4.654, 7.103, 20.688], [6.911, 7.101, 17.215], [6.402, 4.617, 22.451], [4.528, 5.028, 18.09], [1.156, 3.326, 22.079], [-0.187, 8.637, 18.046], [2.905, 4.617, 22.45], [5.782, 0.514, 18.699], [8.155, 8.576, 22.075], [1.165, 4.118, 18.508], [1.157, 9.832, 20.492], [9.399, 0.486, 14.856], [4.538, 1.698, 17.719], [5.839, 3.286, 18.055], [2.903, 5.99, 20.977], [2.904, 9.867, 22.451], [9.904, 0.743, 20.975], [9.904, 4.62, 22.452], [2.904, 2.176, 22.506], [6.404, 7.426, 22.504], [1.287, 10.195, 18.334], [1.156, 4.581, 20.495], [9.82, 4.885, 15.844], [8.235, 3.338, 16.249], [4.802, 7.124, 17.692], [4.895, 1.781, 15.72], [2.966, 0.752, 18.85], [8.152, 4.581, 20.496], [8.155, 3.326, 22.079], [9.976, 6.511, 14.78], [9.904, 2.178, 22.503], [2.903, 7.426, 22.502], [4.654, 1.855, 20.689], [9.904, 7.429, 22.503], [2.718, 5.762, 18.864], [2.588, 8.54, 18.78], [6.678, 8.561, 18.634], [8.153, 9.831, 20.491], [3.09, 3.366, 17.932], [9.997, 0.533, 18.912], [8.022, 0.725, 17.227], [1.671, 8.022, 16.368], [8.154, 7.106, 20.688], [4.098, 9.823, 16.793], [6.483, 5.604, 18.759], [9.624, 1.686, 16.482], [8.369, 5.652, 17.13], [6.886, 1.083, 11.84], [7.803, 3.997, 18.147], [6.404, 0.74, 20.979], [3.768, 7.138, 14.485], [0.91, 0.618, 16.631], [9.904, 9.869, 22.445], [1.155, 8.576, 22.075], [4.654, 9.828, 20.494], [1.156, 1.858, 20.688], [8.406, 9.678, 18.316], [1.273, 7.122, 18.114], [4.655, 4.579, 20.493], [6.405, 2.176, 22.505], [6.405, 9.867, 22.45], [4.655, 8.574, 22.078], [9.896, 3.252, 18.166], [8.154, 1.857, 20.688], [2.904, 0.74, 20.979], [3.118, 8.909, 15.154], [1.154, 7.106, 20.687], [4.61, 9.016, 18.53], [9.903, 5.992, 20.979], [4.655, 3.325, 22.077], [2.7, 2.08, 14.259], [2.53, 3.872, 15.519], [4.235, 10.302, 14.158], [1.068, 5.275, 16.838], [4.496, 5.06, 16.049], [0.884, 6.552, 12.977], [10.199, 8.677, 15.465], [0.809, 1.122, 13.754], [2.321, 5.749, 10.212], [6.529, 10.298, 15.644], [2.778, 2.922, 11.876], [8.182, 2.197, 13.576], [-0.133, 5.851, 18.933], [1.446, 9.478, 14.284]]}, "notes_on_the_results": {"known_limit": "Where our DFT code holds a lanthanide's 4f shell in the core, it uses pslibrary's PAW files with an added f projector. That projector was set by agreement with VASP, so a repeat in VASP isn't wholly independent. "}, "run_times": ["melt and quench of 2 cells with the learned potential PET-MAD, 64 runs (158 atoms): 2,491 to 6,196 s each on 4 vCPUs (AMD EPYC, Intel Xeon).", "r²SCAN relaxation in our DFT code, 127 runs (158 atoms): 100 to 1,220 s each on 16 vCPUs (AMD EPYC, Intel Xeon).", "HSE06 single point in our DFT code, 4 runs (158 atoms): 748 to 918 s each on 16 vCPUs (Intel Xeon)."]}